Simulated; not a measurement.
{"formula": "CdGa4As4S", "space_group": "R3m", "property": "point defect", "of": {"defect": "S vacancy"}, "method": {"name": "DD-RSH-CAM supercell at one k-point, with the atoms held where r²SCAN left them after a search in PBEsol, and corrected for its size", "program": "VASP 6.6.1, with our DFT code for the band gap and the permittivities, and pydefect 0.10.1 for the correction", "known_error": "Seven anion vacancies' levels were 0.2 eV from measured ones on average."}, "notes": ["Charges from +2 to −2 were calculated, in a supercell of 70 atoms whose images lie 10.6 Å apart. There, at one mean-value k-point, away from Γ, VASP relaxed 13 defect structures with PBEsol, and then, with r²SCAN, the best at each charge that the defect held. A relaxation stops, often at its first step in the second functional, once it is predicted to gain under 4 meV more in the first or 8 meV in the second, and that gain is counted. One that runs out of steps may have up to 50 meV left. The size correction (after Kumagai and Oba) uses a static permittivity of 12.7 to 13.0 by axis."], "caution": "Some of these results are doubtful; see the notes after them.", "values": {"host_band_gap_eV": 1.42, "stable_charges": [2, 0, -1], "transition_levels": [{"charges": "+2/0", "above_valence_band_eV": 0.15, "below_conduction_band_eV": 1.27}, {"charges": "0/-1", "above_valence_band_eV": 1.42, "below_conduction_band_eV": 0.01}]}, "structure": {"cell": {"a": 4.02, "c": 49.762}, "sites": [["Cd", "3a", 0, 0, 0], ["Ga", "3a", 0, 0, 0.1997], ["Ga", "3a", 0, 0, 0.4016], ["Ga", "3a", 0, 0, 0.5984], ["Ga", "3a", 0, 0, 0.8006], ["As", "3a", 0, 0, 0.0521], ["As", "3a", 0, 0, 0.2492], ["As", "3a", 0, 0, 0.4512], ["As", "3a", 0, 0, 0.8502], ["S", "3a", 0, 0, 0.6447]], "relaxed_in": "r²SCAN", "starting_structure": "a calculated one from the Materials Project"}, "ground_state": {"method": "r²SCAN", "program": "our DFT code", "energy_above_hull_meV_per_atom": 7, "magnetic_order": "none"}, "notes_on_the_results": {"notes": ["VASP then ran DD-RSH-CAM on five of the defect's structures and on the perfect cell, with the atoms held. Those are the states that were stable in r²SCAN or might become so, and the hybrid hasn't tested any other charge. The valence-band top is the perfect cell's highest level, moved by r²SCAN's step from its k-point to the true top, and the gap of 1.4 eV is DD-RSH-CAM's by our DFT code. DD-RSH-CAM's share of exact exchange falls from 100% at short range to 10% at long range, which is the inverse of the crystal's electronic permittivity, and is half way between at 0.4 Å.", "As the Fermi level rises through the gap, the defect's charge goes from +2 to 0, then −1. (+2/0) lies 0.15 eV above the valence-band top and 1.27 eV below the conduction-band bottom. It takes more than one electron at once (negative U), and there the charge +1 lies 0.33 eV higher. (0/−1) lies 1.42 eV above the valence-band top and 0.01 eV below the conduction-band bottom.", "Counting from the valence-band top, the study from r²SCAN's energies, in HSE06's gap of 1.2 eV, has (0/−1) at 1.09 eV. That puts (0/−1) 0.15 eV below HSE06's conduction-band bottom.", "At a charge of +2, its nearest Ga (at first 2.30 Å away) moves about 0.45 Å outwards, and its 3 nearest Cd (at first 2.56 Å away) move about 0.45 Å outwards. At a charge of 0, its nearest Ga (at first 2.30 Å away) moves about 0.25 Å inwards, and its 3 nearest Cd (at first 2.56 Å away) move about 0.5 Å inwards. At a charge of −1, with one unpaired electron, its nearest Ga (at first 2.30 Å away) moves about 0.35 Å inwards, and its 3 nearest Cd (at first 2.56 Å away) move by 0.4 to 0.8 Å inwards.", "That near the valence-band top, and at so high a charge, (+2/0) may not lie in the gap at all, given the error of the correction for the cell's size. Not every starting structure settled in the search for a distortion that traps an electron at a charge of +2, so a lower state at a charge of +1 may have been missed.", "The level (0/−1) lies so near the conduction-band bottom that the charge −1 may not be stable.", "The remaining notes are on the crystal's structure and ground state.", "At its size, the gap in r²SCAN is typically 20 to 40% too narrow, by our tests, and can be under half the real one."]}, "run_times": {"this_property": ["Our DFT code, r²SCAN DFPT permittivity and Born charges with their ground state (10 atoms, 121 k-points, 484-point k-mesh for the density and further k-points of its own for the field's response): 2.8 min on 16 vCPUs (AMD EPYC).", "Our DFT code, RPA@r²SCAN dielectric matrix at one q-point with its ground state (10 atoms, 4 k-points, 968 empty bands, 150 eV screening cutoff): 18 s on 16 vCPUs (AMD EPYC).", "Our DFT code, DD-RSH-CAM single point (10 atoms, 100 k-points): 74 min on 16 vCPUs (AMD EPYC).", "Our DFT code, r²SCAN single point (10 atoms, 49 k-points): 11 s on 4 vCPUs (AMD EPYC).", "Our DFT code, HSE06 single point (10 atoms, 100 k-points): 47 min on 16 vCPUs (AMD EPYC).", "Our DFT code, r²SCAN single point with band energies (10 atoms, 100 k-points, bands at 4 k-points): 13 s on 4 vCPUs (AMD EPYC).", "Our DFT code, r²SCAN DFPT Γ-point phonons, permittivity and Born charges with their ground state (10 atoms, 121 k-points, 484-point k-mesh for the density and further k-points of its own for the field's response): 3.7 min on 16 vCPUs (AMD EPYC).", "pydefect, finite-size charge corrections, 21 runs: 2 to 3 s each on 4 vCPUs, summing to 50 s.", "Its runs, timed or not, include those on the perfect crystal, and the semilocal search for the defect's structures."]}}